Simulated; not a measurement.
{"formula": "Ta5NbW4", "space_group": "P4/mmm", "property": "relaxed structure and formation energy", "method": {"name": "r²SCAN", "program": "dft", "known_error": "On alloys and other crystals with few anions or none in our tests, it missed measured formation enthalpies by 0.05 eV per atom and volumes by 1.5% on average. Its competing phases and elements may have used any of our builds. Put on one zero, their energies agreed within 0.13 meV per atom in nine of ten, but about one magnetic run in fifty ended in another state."}, "notes": ["A learned potential took the relaxation's first steps, and DFT finished it. No distortion of lower symmetry was looked for, except any that an order of spins or orbitals brings, so the crystal may be unstable against one.", "The values with spin–orbit coupling rest on a further run, with no atom moved. All the others leave it out.", "The hull is built from a list of measured and predicted phases of these elements, in the same method. Most of those were relaxed by a learned potential and then loosely by DFT, which in a few left the potential's cell as it was.", "In our tests the cohesive energies of 22 transition metals missed by 0.4 eV per atom on average, and a compound carries its elements' errors in proportion.", "The states at the Fermi level are averaged over about 0.1 eV.", "A label such as Ta1 counts that element's sites, in the structure's order.", "The formation energy is relative to bcc Ta, bcc Nb and bcc W.", "Our list of phases has no other structure of this formula, so none was compared."], "structure": {"cell": {"a": 3.233, "c": 16.301}, "sites": [["Ta", "1a", 0, 0, 0], ["Ta", "2g", 0, 0, 0.1976], ["Ta", "2g", 0, 0, 0.3944], ["Nb", "1d", 0.5, 0.5, 0.5], ["W", "2h", 0.5, 0.5, 0.0988], ["W", "2h", 0.5, 0.5, 0.2975]], "relaxed_in": "r²SCAN", "before_relaxation": {"source": "a calculated one from the Alexandria database", "space_group": "P4/mmm", "cell": {"a": 3.249, "c": 16.364}, "sites": [["Ta", "1a", 0, 0, 0], ["Ta", "2g", 0, 0, 0.1979], ["Ta", "2g", 0, 0, 0.3948], ["Nb", "1d", 0.5, 0.5, 0.5], ["W", "2h", 0.5, 0.5, 0.0991], ["W", "2h", 0.5, 0.5, 0.298]]}}, "values": {"formation_energy_eV_per_atom": -0.076, "energy_above_hull_meV_per_atom": 12, "cohesive_energy_eV_per_atom": 7.88, "band_gap_eV": 0.0, "states_at_fermi_level_per_eV_per_atom": 0.88, "unenhanced_sommerfeld_coefficient_mJ_per_K2_per_mol_of_atoms": 2.06, "density_g_per_cm3": 16.89, "volume_Å3_per_atom": 17.04, "magnetic_order": "none", "formation_energy_with_spin_orbit_eV_per_atom": -0.073, "band_gap_with_spin_orbit_eV": 0.0, "states_at_fermi_level_with_spin_orbit_per_eV_per_atom": 0.88, "dimensions_of_bonding": 3, "is_polar": false, "nearest_neighbours_Å": {"Ta–W": 2.78, "Ta–Nb": 2.86}, "neighbours": {"Ta1": "8 W at 2.80 Å and 6 Ta (2 at 3.22 and 4 at 3.23 Å)", "Ta2": "8 W (4 at 2.80 and 4 at 2.81 Å) and 6 Ta (1 at 3.21, 1 at 3.22 and 4 at 3.23 Å)", "Ta3": "4 W at 2.78 Å, 4 Nb at 2.86 Å and 6 Ta (1 at 3.21, 4 at 3.23 and 1 at 3.44 Å)", "Nb": "8 Ta at 2.86 Å, 4 Nb at 3.23 Å and 2 W at 3.30 Å", "W1": "8 Ta at 2.80 Å and 6 W (1 at 3.22, 4 at 3.23 and 1 at 3.24 Å)", "W2": "8 Ta (4 at 2.78 and 4 at 2.81 Å), 5 W (4 at 3.23 and 1 at 3.24 Å) and 1 Nb at 3.30 Å"}, "lowest_mixture_of_other_formulas": [{"formula": "TaW", "space_group": "Imma", "share_of_atoms": 0.6, "formation_energy_eV_per_atom": -0.107, "structure_is_from": "OQMD"}, {"formula": "Ta2W", "space_group": "I4/mmm", "share_of_atoms": 0.3, "formation_energy_eV_per_atom": -0.079, "structure_is_from": "Alexandria"}, {"formula": "Nb", "share_of_atoms": 0.1}], "energy_above_that_mixture_meV_per_atom": 12}, "notes_on_the_results": {"notes": ["The relaxed crystal is itself among the listed phases, one from Alexandria.", "No lower state came from starting with parallel or opposed spins."]}, "run_times": {"relaxation_and_ground_state": ["The learned potential PET-MAD, first guess at the structure, which DFT may not use (10 atoms): 12 s on 4 vCPUs (Intel Xeon).", "r²SCAN single point, 14 runs (10 atoms): from 5 s (50 k-points, spin-polarised) to 22 s (256 k-points, spin-polarised, light settings) on 4 vCPUs (AMD EPYC), summing to 2.6 min.", "r²SCAN relaxation, 2 runs (10 atoms): 12 s (256 k-points, 5 steps) and 12 s (484 k-points, 3 steps) on 16 vCPUs (AMD EPYC).", "r²SCAN single point with band energies (10 atoms, 288 k-points, bands at 141 k-points): 6 s on 16 vCPUs (AMD EPYC).", "r²SCAN single point with density of states (10 atoms, 100 k-points, 800-point k-mesh for the density of states): 9 s on 4 vCPUs (AMD EPYC).", "r²SCAN+SOC single point with density of states (10 atoms, 100 k-points, 800-point k-mesh for the density of states): 21 s on 16 vCPUs (AMD EPYC).", "Together these used 25 vCPU-minutes."]}}